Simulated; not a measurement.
{"step": "AlH3(N(CH3)3)* → AlH3* + N(CH3)3*", "covered_by": "(Cp)*, 6 in the cell, or 3.3 a nm²", "abbreviations": {"Cp": "cyclopentadienyl, C5H5"}, "face": "θ-CuAl₂(001)", "about": "Part of a network of reactions for the thermal atomic layer deposition of CuAl2 on itself. The slab was cut from the crystal at rev-vdW-DF2's lattice (a = 6.044, c = 4.870 Å), and is 7.1 Å thick, with its lowest 55% of atoms held and Al outermost. In rev-vdW-DF2 it had the lowest surface energy of 29 endings of 9 low-index faces that aren't polar, each in its smallest cell, at chemical potentials midway between those of the film's equilibria with its two neighbouring solids. In rev-vdW-DF2's tests of this slab with Cl, CO and an adatom, a finer k-mesh than the energies' moved an energy of adsorption by up to 0.07 eV (5.8%), a wider cell (where the site was the same) by 0.02 eV (1.8%), and more held layers by 0.10 eV (8.0%), where the percentages are of those energies' mean size. The film is taken to be this form of the crystal, though it may grow in another, or be amorphous.", "method": "Plane-wave PAW DFT in our DFT code. rev-vdW-DF2 made the structures and vibrations, from starts that learned potentials proposed, and r²SCAN+rVV10, optB88-vdW and RPBE are single points on those structures. optB88-vdW is close kin to rev-vdW-DF2, so their agreement shows little. RPBE has no dispersion, so it binds large fragments too weakly, to the slab and to each other. A star marks what is adsorbed. Energies are electronic, with no zero-point energy unless they say so. PET-MAD ran with D3 dispersion. The slab is Al80Cu30, with its lowest 60 atoms held, in a cell of 1.83 nm² by 27.5 Å, with a dipole correction. Its k-mesh is 2×2 shifted for structures and 3×3 for energies, which are extrapolated from a Gaussian smearing of 0.2 eV. Each energy had a search for lower electronic states. rev-vdW-DF2's also tested for a magnet, and the other methods have spin only where it found one. In a bond or a structure the slab's atoms are marked (s) and the layer's (l), and z is from the slab's highest atom under the layer alone. Atoms count as bonded within 1.22 times the sum of their covalent radii plus 0.1 Å, and hollows of different stacking aren't told apart. Wavenumbers are with the slab held still, so by the reduced mass the stretch of a bond to one of its atoms is too low, by up to about half where that atom is much the lighter. The layer is held still too, so the stretch of a heavy atom's bond to one of its light atoms can be several times too low. The layer's copies are spectators, and whatever the equation names is added to them. Every structure has that same count, which stay whole on the slab but are arranged anew, and its energy is taken against the layer alone, as its own search arranged it, which needn't be the lowest way. What is added can squeeze the spectators into the rest of a small cell, which can cost more than on a wide face at this coverage. Only a metal atom that is added, bare or in a complex, may bond to spectators, and not if one of its ligands is their like. Any other bond to one counts as another species, and so as another step. Whether such a layer would form, or last at a process's temperature, isn't tested here. Each reactant and product is at its lowest found, in a cell of its own with the whole layer. But AlH3(N(CH3)3)* was sought by landing the free molecule, so a lower form may lie behind a barrier. A path may pass through such a form, and the values still count from the given one.", "the_layer_alone_in_rev-vdW-DF2": {"copies_by_their_bonds": {"C to 1 Al (×3)": 3, "C to 1 Al": 2, "C to 1 Al (×2)": 1}}, "search": "The learned potential PET-MAD began 18 scans and 40 guesses with the bonds half made, tried tops in 64 further arrangements of the spectators, and refined the lowest. Another search began from a low pose of AlH3(N(CH3)3)* that DFT had relaxed, and DFT also tried pulling that apart. DFT tried only the lowest few paths, and a lower one may exist. Moves between sites, of the spectators too, are taken to be faster than the step.", "known_errors": ["Against 15 barriers of small molecules on Ru, Rh, Ir and NiAl, derived from measurements (three are those of functionals that match molecular beams, one of them RPBE), the mean absolute error was 0.41 eV (46% of the mean size) in rev-vdW-DF2, 0.50 (55%) in r²SCAN+rVV10, 0.35 (39%) in optB88-vdW and 0.16 (18%) in RPBE. On average rev-vdW-DF2 put the 7 from the gas 0.56 eV (77%) too low, the 5 splittings on the surface 0.29 eV (31%) too low and the 3 recombinations 0.28 eV (22%) too high. In rev-vdW-DF2, 29 differences between them of over 0.2 eV (0.87 on average) were 58% off, and 86% had the right sign. So rev-vdW-DF2 missed our pass mark (0.2 eV and 25%, with differences under 50% off and 85% right in sign). RPBE met it. Trends between faces are barely tested. No measured case had a halogen, a precursor or a large ligand, or was on Mo or a silicide.", "In all 26 whole reactions that were checked against tabulated enthalpies (of metal halides, carbonyls and RuO₄), all four methods put the way from the gaseous precursor to the film too far uphill, by a mean 1.6 to 1.9 eV a molecule (47% to 57% of the mean size). Their spread doesn't show this error, and how it's shared among the steps is unknown.", "That check is of clean faces. Among spectators only two values were checked, water's binding among O on Ru and CO's barrier to burning among O on Rh (with 0.44 of a layer, against the measured 0.5), and the mean absolute error was 0.18 eV (20% of the mean size) in rev-vdW-DF2, 0.33 (37%) in r²SCAN+rVV10, 0.18 (21%) in optB88-vdW and 0.27 (30%) in RPBE. These are too few for a pass.", "A lower arrangement may exist. A fragment that is no step's reactant has seldom had such a start.", "Of 161 random states and tops on covered faces, a search twice as long from another seed found one lower by over 0.1 eV for 29 (18%), by 1.12 eV at most, and only a higher one for 25. It found one for 1 of the 2 that had none.", "In 14 random cases with no spin in the narrower cells, VASP's r²SCAN+rVV10 gave the saddles' heights over their two ends within 0.008 eV of this program's on average (1.0% of their mean size), and 0.04 eV at worst."], "outcome": "The top is a saddle that was converged on DFT's forces, with a negative curvature along its mode. DFT relaxations from its two sides gave the structures before and after it. Those could stop at 0.05 eV/Å, so either may be a shelf and no true minimum.", "top_above_the_reactants_eV": {"covered": {"rev-vdW-DF2": 0.91, "r²SCAN+rVV10": 0.76, "optB88-vdW": 0.93, "RPBE": 1.33, "range": "0.57 eV, 58% of their mean size (0.17 eV without RPBE)"}, "clean": {"rev-vdW-DF2": 0.82, "r²SCAN+rVV10": 0.97, "optB88-vdW": 0.81, "RPBE": 0.73}}, "top_above_the_free_molecule_eV": {"covered": {"rev-vdW-DF2": -0.01, "r²SCAN+rVV10": -0.29, "optB88-vdW": -0.16, "RPBE": 1.58, "range": "1.87 eV, 367% of their mean size (0.28 eV without RPBE)", "signs": "differ, but only by RPBE's"}, "clean": {"rev-vdW-DF2": -0.93, "r²SCAN+rVV10": -1.03, "optB88-vdW": -0.91, "RPBE": -0.31}}, "rise_of_the_top_from_the_clean_face_eV": {"rev-vdW-DF2": 0.92, "r²SCAN+rVV10": 0.74, "optB88-vdW": 0.75, "RPBE": 1.89, "range": "1.15 eV, 107% of their mean size (0.18 eV without RPBE)", "signs": "agree"}, "rates": {"about": "By transition-state theory, at kT/h over the highest in free energy of the top and the two sides, with no tunnelling, diffusion or count of equivalent paths. Where two fragments meet, a constant is per site, and is to be multiplied by both coverages. The adsorbate's atoms vibrate harmonically on a rigid slab, with imaginary modes and those under 50 cm⁻¹ raised to that, which understates the entropy of what is loosely bound. They leave out the layer's own vibrations and the entropy of its arrangements. The products apart have no energy here, so no rise to them is counted.", "°C": [200, 300, 400], "forward": {"rev-vdW-DF2_zero_point_change_to_the_top_eV": -0.05, "rev-vdW-DF2_prefactor_over_the_top_at_300_°C_per_s": "1.1e+13", "log10_rate_constant_per_s": {"rev-vdW-DF2": [3.8, 5.5, 6.6], "r²SCAN+rVV10": [5.4, 6.8, 7.7], "optB88-vdW": [3.6, 5.3, 6.5], "RPBE": [-0.7, 1.8, 3.5], "range": [6.1, 5.0, 4.2], "range_without_RPBE": [1.8, 1.5, 1.2]}}, "from_the_gas": {"about": "Of an ideal gas that is trapped at every collision, and then either leaves or takes this step, on 15 sites a nm². It assumes a free way to where the path begins, which may be a ready hole in the layer, so the real chance may be orders of magnitude lower.", "collisions_per_site_and_s_at_10_Pa": [8600.0, 7800.0, 7200.0], "log10_chance_per_collision_if_the_way_in_is_free": {"rev-vdW-DF2": [-5.9, -5.8, -5.7], "r²SCAN+rVV10": [-2.9, -3.3, -3.6], "optB88-vdW": [-4.3, -4.5, -4.6], "RPBE": [-22.9, -19.8, -17.6], "range": [20.0, 16.5, 14.0], "range_without_RPBE": [3.0, 2.5, 2.1]}}}, "in_rev-vdW-DF2": {"apart": {"AlH3(N(CH3)3)*": "Al to 4 Al and 1 Cu; H to 1 Al (×3)"}, "along_the_path": {"before": {"eV_against_the_top_on_the_structures_mesh": -0.24, "parting_Al1–N6_Å": 2.13, "bonded": "Al to 2 Al; H to 1 Al (×3); Al to a spectator's C"}, "top": {"eV_against_the_top_on_the_structures_mesh": 0.0, "parting_Al1–N6_Å": 3.02, "bonded": "Al to 4 Al and 1 Cu; H to 1 Al (×3); Al to a spectator's C"}, "after": {"eV_against_the_top_on_the_structures_mesh": -0.04, "parting_Al1–N6_Å": 3.88, "bonded": "Al to 4 Al and 1 Cu; H to 1 Al (×3); Al to a spectator's C"}}, "at_the_top": {"bonds_to_the_slab_Å": {"Al1–Cu(s)": [2.78], "Al1–Al(s)": [2.81, 2.85, 2.95, 3.11], "H15–Al(s)": [1.75], "H16–Al(s)": [1.8], "H17–Al(s)": [1.69]}, "own_bonds_Å": {"C2–N6": 1.46, "N6–C7": 1.46, "N6–C11": 1.46, "Al1–H15": 1.86, "Al1–H16": 1.72, "Al1–H17": 1.79}, "bader_charge_e": -0.38, "bader_charges_e": {"Al1": 2.06, "C2": 0.32, "N6": -0.97, "C7": 0.32, "C11": 0.33}, "work_function_eV": {"the_layer_alone": 4.12, "with_it": 3.98}, "wavenumbers_cm-1": "15 47 104 105 126 131 181 226 298 310 334 358 411 419 440 492 598 702 821 939 1018 1024 1041 1077 1084 1092 1121 1177 1245 1249 1255 1361 1391 1395 1429 1431 1431 1439 1451 1458 1464 1504 2827 2838 2848 2969 2976 2978 3019 3025 3027", "to_the_nearest_spectators_Å": ["Al1–C(l) 2.02", "H3–H(l) 2.06", "C2–H(l) 2.54"], "structure_Å": "Al1 0.00 0.00 1.42; C2 -1.76 -1.07 4.09; H3 -2.19 -1.18 3.09; H4 -2.57 -1.21 4.85; H5 -1.01 -1.86 4.24; N6 -1.11 0.23 4.22; C7 -2.05 1.33 4.05; H8 -2.49 1.30 3.04; H9 -1.52 2.29 4.16; H10 -2.87 1.30 4.80; C11 -0.48 0.31 5.54; H12 -0.04 1.31 5.69; H13 0.31 -0.45 5.63; H14 -1.22 0.14 6.35; H15 -0.28 -1.83 1.38; H16 -1.71 0.13 1.32; H17 0.10 1.78 1.25; Cu(s) 0.08 -0.19 -1.36; Al(s) 2.43 -0.28 -0.50; Al(s) 0.12 -2.47 -0.20; Al(s) -0.07 2.15 -0.39; Al(s) -2.21 -0.34 -0.34; C(l) 1.77 0.05 2.39; H(l) -4.12 -0.47 3.09; H(l) -2.19 -3.42 3.25"}}, "notes": ["Some of the clean face's values are from a cell of another width.", "In RPBE the reactant lies above the free molecule at this structure, so barriers and rates from that state mean little there."], "doubts": ["The barrier to getting through the layer from the gas has no estimate here, and may be what limits this step.", "Some of these results are doubtful; see the notes after them."], "notes_on_the_results": {"doubts": ["AlH3(N(CH3)3)*, with the layer, moves an atom of the slab by about 0.79 Å, so it doesn't simply lie on the face as that was cut.", "In rev-vdW-DF2 2 of 6 starts of AlH3(N(CH3)3)* didn't stay as they were. The lowest of those moved an atom of the surface by 1.9 Å, 0.14 eV above the given state.", "On a rigid slab the saddle has no imaginary mode, so its lowest one is left out of the rates.", "The top, with the layer, moves an atom of the slab by about 0.87 Å, so it doesn't simply lie on the face as that was cut."]}, "run_times": ["a search for a fragment's layers with the learned potential PET-MAD (260 atoms): 10,960 s on 16 vCPUs (AMD EPYC).", "anneals by molecular dynamics, and relaxations with a learned potential, and not DFT (170 atoms): 39 s on one shared H100.", "relaxations with a learned potential, and not DFT (170 atoms): 2 s on one shared H100.", "rev-vdW-DF2 relaxation of a slab in our DFT code, 5 runs (170 atoms): 253 to 553 s each on 16 vCPUs (AMD EPYC).", "rev-vdW-DF2 single point on a slab in our DFT code, with a search for lower electronic states, 4 runs (170 to 187 atoms): 78 to 884 s each on 16 vCPUs (AMD EPYC, Intel Xeon).", "a search for a fragment's poses with the learned potential PET-MAD (127 atoms): 2,120 s on 16 vCPUs (Intel Xeon).", "a search for a step's saddles with the learned potential PET-MAD, 3 runs (127 to 187 atoms): 2,275 to 3,902 s each on 16 vCPUs (AMD EPYC, Intel Xeon).", "a search for a fragment's poses among spectators with the learned potential PET-MAD (187 atoms): 5,065 s on 16 vCPUs (AMD EPYC).", "rev-vdW-DF2 search for a saddle and its ends in our DFT code, with the learned potential PET-MAD choosing the steps, 3 runs (187 atoms): 771 to 7,439 s each on 16 vCPUs (AMD EPYC, Intel Xeon).", "r²SCAN+rVV10 single point on a slab in our DFT code, with a search for lower electronic states, 2 runs (170 to 187 atoms): 218 to 237 s each on 16 vCPUs (AMD EPYC).", "optB88-vdW single point on a slab in our DFT code, with a search for lower electronic states, 2 runs (170 to 187 atoms): 138 to 145 s each on 16 vCPUs (Intel Xeon).", "RPBE single point on a slab in our DFT code, with a search for lower electronic states, 2 runs (170 to 187 atoms): 87 to 265 s each on 16 vCPUs (AMD EPYC, Intel Xeon).", "rev-vdW-DF2 force constants of an adsorbate by finite differences in our DFT code, 3 runs (187 atoms): 1,099 to 2,308 s each on 16 vCPUs (AMD EPYC, Intel Xeon)."]}